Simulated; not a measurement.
{"property": "adsorption energy", "adsorbate": "HfCl4", "adsorbate_name": "hafnium tetrachloride", "adsorbate_formula": "Cl4Hf", "surface": "bare NiSi(010), in the setting Pnma, whose b is the shortest axis", "series": ["Adsorption of compounds of Hf on bare NiSi(010), in the setting Pnma, whose b is the shortest axis, changing the ligands", "Adsorption of the compounds MCl4 on bare NiSi(010), in the setting Pnma, whose b is the shortest axis, changing the central atom M", "Adsorption of HfCl4 on bare silicides and aluminides, changing the compound"], "definition": "The energy of the slab with one adsorbate, less those of the relaxed clean slab and the free adsorbate, so that a negative one means binding. It has no zero-point, thermal or spin–orbit term.", "method": "Plane-wave PAW DFT in our DFT code, with a dipole correction and Gaussian smearing of 0.2 eV, extrapolated to none. r²SCAN+rVV10 relaxed the slabs at a cutoff of 570 eV with a shifted 2×2 mesh, and their energies are single points with a shifted 3×3 mesh. rev-vdW-DF2 and vdW-DF2 each relaxed the lowest structure and its references again, with no search of its own (so a looser form may be lower in it) and with the slab scaled to its own lattice, at 510 eV (570 for vdW-DF2). VASP 6.6.1 repeated the main single points at 600 eV, from two starts of the spins and with a free moment. In at least one of VASP's single points the second start didn't finish, so the first was taken. The free adsorbate is in a box, at Γ with 0.01 eV of smearing. Our DFT code's cutoffs are the middle of a smooth edge, and its single points have its search for lower electronic states. The slab's runs have no spin.", "slab": "The slab was cut from the bulk crystal, with 5 atomic layers. The lowest 2 are held at the bulk's places. Its cell has 40 Ni and 40 Si, and one adsorbate on one side, which is 0.89 per nm².", "search": "The learned potential PET-MAD with D3 and another learned potential proposed poses from 208 starts and 48 further moves. DFT took a few steps in 10 trials, and went on to relax 4. The search was for the whole molecule, and didn't look for its reactions, whose products may lie much lower. Starts were put in contact, so a barrier may lie between the gas and a structure here.", "known_errors": "This sort of face wasn't checked against measurements. On others r²SCAN+rVV10 mostly bound small adsorbates too strongly, with mean errors of 23% for atoms, radicals and CO on bare metals, 31% for other molecules there and 41% on bare conducting compounds. Against the RPA on its own structures, on Cu, Ru, Mo and TiN, r²SCAN+rVV10 bound molecules more strongly by 0.42 eV on average (44%, in 38 cases), and atoms and radicals by 0.45 eV (12%, in 17). rev-vdW-DF2 did so by 21% and 13%. In 70 random cases, two searches that were at least as thorough as this one differed by over 0.05 eV in five (by up to 1.2 eV, or about 50%), and in a sixth only one of them found a minimum with the molecule whole. So a lower structure is missed in a few per cent or more. In 25 cases, 1.3 to 2 times the area moved the energy by 0.02 eV on average (1%), and 0.19 at most. On ten metallic faces two more held layers moved CO's and O's energies by 0.06 eV on average (2%), and by 0.13 at most.", "notes": ["This five-layer slab takes a (1×2) distortion of up to 0.5 Å, which is calculated and not a measured one, and an adsorbate can change it.", "The energies here count from a higher, metastable form."], "doubts": ["Some of these results are doubtful; see the notes after them."], "adsorption_energy_eV": {"r²SCAN+rVV10": -2.07, "rev-vdW-DF2": -1.69, "vdW-DF2": -0.49, "r²SCAN+rVV10 in VASP": -2.1}, "agreement": "The 3 functionals agree on the sign. They span 1.58 eV, or 76% of r²SCAN+rVV10's value.", "log10_of_the_desorption_rate_per_s": {"about": "Only an estimate, which takes the binding energy for the barrier. Its prefactor of 1e16 per second is assumed, and could be off by two or three powers of ten. Each 0.1 eV of error in the energy is about another, and r²SCAN+rVV10 mostly binds too strongly, so the true rate is probably higher, and may lie outside the range. A reaction may come first.", "150 °C": {"r²SCAN+rVV10": -9, "range_over_the_functionals": [-9, 10]}, "300 °C": {"r²SCAN+rVV10": -2, "range_over_the_functionals": [-2, 12]}}, "in_r²SCAN+rVV10": {"geometry": {"about": "A bond here is a distance within 0.4 Å of the sum of two covalent radii, or 0.3 Å with H.", "binding": "Its Hf is bonded to 2 Ni and 1 Si of the surface; 2 of its Cl are each bonded to 1 Ni of the surface; 1 of its Cl is bonded to 1 Si of the surface.", "bonds_to_the_surface": {"adsorbate Hf (which had bonds to 4 Cl) to surface Ni": {"ang": [2.42, 3.07], "bond_index_ICOBI": [0.62, 0.14]}, "adsorbate Cl (which had bonds to 1 Hf) to surface Ni": {"ang": [2.34, 2.39], "bond_index_ICOBI": [0.2, 0.17]}, "adsorbate Cl (which had bonds to 1 Hf) to surface Si": {"ang": [2.25], "bond_index_ICOBI": [0.58]}, "adsorbate Hf (which had bonds to 4 Cl) to surface Si": {"ang": [3.08], "bond_index_ICOBI": [0.19]}}, "height_of_its_lowest_Cl_over_the_outermost_Ni_and_Si_ang": 2.03, "its_most_changed_bonds_free_and_adsorbed_ang": {"Hf–Cl": [[2.3, 2.614], [2.3, 2.457], [2.3, 2.437], [2.3, 2.329]]}, "largest_move_in_the_slab_but_for_H_ang": {"Ni": 0.45}, "shortest_distance_to_its_periodic_images_ang": 5.48}, "parts_of_the_energy_eV": {"straining_the_slab": 0.47, "straining_the_adsorbate": 3.04, "between_its_periodic_images_without_the_slab": 0.0, "joining_the_two_in_those_shapes": -5.58}, "rVV10's_term_within_the_whole_eV": -0.64, "bader_charges_e": {"net_on_the_adsorbate's_atoms": -0.45, "at_its_closest_bonds_before_and_after": {"adsorbate Cl (which had bonds to 1 Hf)": [-0.6, -0.62], "surface Ni": [-0.28, -0.64], "adsorbate Hf (which had bonds to 4 Cl)": [2.39, 2.17], "surface Si": [0.27, 0.64]}}, "dipole_of_the_free_adsorbate_debye": 0.01, "work_function_clean_and_covered_eV": [4.81, 4.9], "d_band_centre_of_the_clean_site_from_the_fermi_level_eV": {"Ni": -1.92}, "vibrations": {"about": "Harmonic and unscaled. The slab is fixed but for atoms bonded to the adsorbate (unless 6.5 or more times as heavy as their partner), so some modes are partly the slab's. The zero-point change is with all of it fixed. The adsorbed list has only modes with over 12% of their kinetic energy on the adsorbate, so it may lack the Hf–Ni, Si–Cl and Hf–Si stretching against the surface, in which mostly the slab's lighter atom moves. Modes against the surface are rough, and those under 100 cm⁻¹ aren't listed.", "free_per_cm": [398, 396, 396, 383, 103, 103, 103, 103, 103], "adsorbed_per_cm": [367, 355, 301, 299, 274, 237, 220, 213, 199, 184, 180, 166, 164, 162, 151, 142, 134, 114, 109], "change_of_zero_point_energy_on_adsorption_eV": 0.03}, "other_relaxed_structures": [{"binding": "Its Hf is bonded to 1 Ni and 2 Si of the surface; 1 of its Cl is bonded to 1 Ni of the surface; 2 of its Cl are each bonded to 1 Si of the surface.", "closest_bonds": ["adsorbate Hf (which had bonds to 4 Cl) to surface Si, 2.69 Å", "adsorbate Cl (which had bonds to 1 Hf) to surface Ni, 2.33 Å"], "energy_from_the_same_zero_eV": -2.02}, {"binding": "Its Hf is bonded to 2 Si of the surface; 2 of its Cl are each bonded to 1 Ni of the surface; 1 of its Cl is bonded to 1 Si of the surface.", "closest_bonds": ["adsorbate Hf (which had bonds to 4 Cl) to surface Si, 2.70 Å", "adsorbate Hf (which had bonds to 4 Cl) to surface Si, 2.75 Å"], "energy_from_the_same_zero_eV": -1.75}, {"binding": "Its Hf is bonded to 3 Ni and 2 Si of the surface; 1 of its Cl is bonded to 2 Ni of the surface; 1 of its Cl is bonded to 1 Si of the surface; 1 of its Cl is bonded to 1 Ni of the surface. It has gone into one of the slab's bonds. Within the slab 1 Si–Si and 1 Ni–Si bonds opened and 1 Si–Si bond formed.", "energy_from_the_same_zero_eV": -1.73}], "structure": {"about": "In Å, from the slab's nearest atom, with z along the outward normal.", "cell_ang": [[10.179, 0.0, 0.0], [0.0, 11.095, 0.0], [0.0, 0.0, 28.0]], "adsorbate": ["Hf 0.85 -1.90 2.28", "Cl 3.15 -1.22 2.67", "Cl 1.03 -3.88 3.48", "Cl -1.57 -1.67 2.69", "Cl 0.56 0.69 2.06"], "nearest_atoms_of_the_slab": ["Si 0.00 0.00 0.00", "Ni -1.54 -1.72 0.36", "Ni 3.40 -1.59 0.32", "Ni 0.94 -2.25 -0.12", "Si 2.69 -3.80 -0.03", "Si 2.59 2.77 0.03", "Si -2.45 -3.85 -0.01", "Si 5.11 -0.13 -0.15", "Ni 1.02 1.65 -1.39", "Si 0.16 -4.68 -0.01", "Ni -4.13 -2.23 -0.08", "Si 2.05 -0.57 -1.31"]}}, "as_the_other_functionals_relaxed_it": {"rev-vdW-DF2": {"lattice_longer_by_percent": 0.9, "binding": "Its Hf is bonded to 2 Ni and 1 Si of the surface; 2 of its Cl are each bonded to 1 Ni of the surface; 1 of its Cl is bonded to 1 Si of the surface. Within the slab 4 Ni–Si bonds formed.", "bond_from_its_Hf_to_Ni_ang": 2.44, "clean_slab's_largest_move_from_r²SCAN+rVV10's_scaled_one_ang": 0.5}, "vdW-DF2": {"lattice_longer_by_percent": 4.0, "binding": "Its Hf is bonded to 2 Ni of the surface; 1 of its Cl is bonded to 1 Si of the surface.", "bond_from_its_Hf_to_Ni_ang": 2.64, "clean_slab's_largest_move_from_r²SCAN+rVV10's_scaled_one_ang": 0.5}}, "orbital_levels_from_the_vacuum_eV": {"about": "An empty level within 1.2 eV of the vacuum is left out.", "r²SCAN+rVV10": {"free_adsorbate": {"highest_filled": -8.66, "lowest_empty": -2.77}}}, "notes_on_the_results": {"doubts": ["In rev-vdW-DF2 an atom of the slab far from the adsorbate moved by 0.4 Å, so that value may depend on the size of the cell, and compare two forms of the slab."]}, "runs_below": "They are those on the slab with its adsorbate, and any that ran out of memory. The references' had like inputs, and are left out with their warnings. The first steps were stopped after six on purpose, which our DFT code can call a failure.", "run_times": ["relaxations with a learned potential, and not DFT (85 atoms): 12 s on one shared H100.", "search for poses with the learned potential PET-MAD-S 1.6.0 and D3 (85 atoms): 970 s on 16 vCPUs (AMD EPYC).", "r²SCAN+rVV10 first steps from several poses in our DFT code, 3 runs (85 atoms): 388 to 807 s each on 8 vCPUs (AMD EPYC).", "r²SCAN+rVV10 relaxation in our DFT code (85 atoms): 111 s on 8 vCPUs (AMD EPYC).", "r²SCAN+rVV10 forces at displaced structures, for vibrations, in our DFT code (85 atoms): 4,686 s on 8 vCPUs (AMD EPYC).", "run in our DFT code that needed more memory: 624 s on 8 vCPUs (AMD EPYC).", "r²SCAN+rVV10 single point in our DFT code (85 atoms): 543 s on 16 vCPUs (AMD EPYC).", "r²SCAN+rVV10 single point in our DFT code, 3 runs (85 atoms): 410 to 485 s each on 8 vCPUs (AMD EPYC).", "rev-vdW-DF2 relaxation in our DFT code (85 atoms): 245 s on 8 vCPUs (AMD EPYC).", "rev-vdW-DF2 single point in our DFT code (85 atoms): 97 s on 8 vCPUs (AMD EPYC).", "vdW-DF2 relaxation in our DFT code (85 atoms): 576 s on 8 vCPUs (AMD EPYC).", "vdW-DF2 single point in our DFT code (85 atoms): 144 s on 8 vCPUs (AMD EPYC)."]}